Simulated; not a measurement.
{"formula": "Tl2GeSe3", "space_group": "P-1", "property": "point defect", "of": {"defect": "Se vacancy", "site": ["Se", "2i", 0.2357, 0.7755, 0.0794]}, "method": {"name": "r²SCAN+rVV10 supercell at one k-point, searched from several starting structures in PBEsol, corrected for its size, and set against HSE06's band edges", "program": "VASP 6.6.1, with our DFT code for the band edges and the permittivity, and pydefect 0.10.1 for the correction", "known_error": "Seven anion vacancies' levels were 0.6 eV from measured ones on average; formation energies were 0.5 eV off for Schottky and Frenkel pairs, nearly all in halides, and a like calculation of neutral oxygen vacancies was 0.8 eV off."}, "notes": ["The remaining notes are on the crystal's structure and ground state.", "The gap in r²SCAN+rVV10 is typically 20 to 30% too narrow, by our tests."], "caution": "Some of these results are doubtful; see the notes after them.", "values": {"host_band_gap_eV": 1.6, "stable_charges": [2, 0], "further_charges_may_be_stable": true, "transition_levels": [{"charges": "+2/0", "above_valence_band_eV": 0.04, "below_conduction_band_eV": 1.55}], "formation_energy_with_fermi_level_at_valence_band_top_eV": {"+2": 0.69, "+1": 0.75, "0": 0.78}, "formation_energy_with_fermi_level_in_mid_gap_eV": 0.78, "growth_for_these_energies": {"favours_the_defect": "most", "chemical_potentials_from_elements_at_0_K_eV": {"Se": -0.46}, "in_equilibrium_with": ["solid Tl₂Ge₂Se₅ from the Materials Project", "solid Tl₃GeSe₃ (structure by analogy)"]}, "opposite_growth": {"chemical_potentials_from_elements_at_0_K_eV": {"Se": -0.06}, "in_equilibrium_with": ["solid Tl₂GeSe₄ (structure by analogy)"], "adds_to_formation_energy_eV": 0.4}}, "structure": {"cell": {"a": 6.893, "b": 6.885, "c": 8.728, "alpha": 91.09, "beta": 110.97, "gamma": 113.61}, "sites": [["Tl", "2i", 0.1126, 0.4422, 0.3322], ["Tl", "2i", 0.2503, 0.1778, 0.8938], ["Ge", "2i", 0.4318, 0.0483, 0.3126], ["Se", "2i", 0.2245, 0.9656, 0.4932], ["Se", "2i", 0.2357, 0.7755, 0.0794], ["Se", "2i", 0.4842, 0.6025, 0.7353]], "relaxed_in": "r²SCAN+rVV10", "starting_structure": "a calculated one from the Materials Project"}, "ground_state": {"method": "r²SCAN+rVV10", "program": "our DFT code", "energy_above_hull_meV_per_atom": 0, "magnetic_order": "none"}, "notes_on_the_results": {"notes": ["From another starting structure this defect rearranged the whole cell, so a lower form exists, its energies are upper limits, and its levels may be wrong.", "Charges from +2 to 0 were calculated, in a supercell of 48 atoms whose images lie 11.2 Å apart. There, at one mean-value k-point, away from Γ, VASP relaxed seven defect structures with PBEsol, and then, with r²SCAN+rVV10, the best at each charge that the defect held. A relaxation stops, often at its first step in the second functional, once it is predicted to gain under 4 meV more in the first or 8 meV in the second, and that gain is counted. One that runs out of steps may have up to 50 meV left. The size correction (after Kumagai and Oba) uses a static permittivity of 15 to 28 by axis. Of three sites it is on the one that is lowest at a charge of +2, by 0.01 and 0.52 eV in PBEsol. Its other charges were started only there, and on another site its levels may differ.", "Aligned by the mean electrostatic potential, HSE06's valence-band top lies 0.14 eV below r²SCAN+rVV10's, and its conduction-band bottom 0.21 eV above r²SCAN+rVV10's, whose gap is 1.25 eV with the supercell's settings. These values leave out spin–orbit coupling, which narrows the ground state's gap by 0.04 eV. Unless it is said below, a deep level stays put while those edges move, so its depth changes by that edge's shift.", "The level (+2/0) takes more than one electron at once, but there the charge +1 lies 0.02 eV higher, so near that a negative U isn't shown.", "At a charge of +2, its nearest Ge (at first 2.31 Å away) moves about 0.65 Å outwards. At a charge of 0, its nearest Ge (at first 2.31 Å away) moves about 0.45 Å inwards.", "No run was made at a negative charge, since the search stops where PBEsol shows no level of the defect's own for more electrons, so such a state isn't ruled out. That near the valence-band top, and at so high a charge, (+2/0) may not lie in the gap at all, given the error of the correction for the cell's size.", "The level (+2/0) lies inside r²SCAN's own valence band, and would leave the gap if it moved with that edge to HSE06's.", "The remark that a lower form exists rests on a run at a charge of −2, beyond the charges that were calculated here. So a further charge may be stable, but that doesn't show a lower form at any of these."]}, "run_times": {"this_property": ["Our DFT code, r²SCAN single point (12 atoms, 36 k-points): 15 s on 4 vCPUs (AMD EPYC).", "Our DFT code, r²SCAN single point (12 atoms, 120 k-points): 12 s on 16 vCPUs (AMD EPYC).", "Our DFT code, r²SCAN single point with band energies, 3 runs (12 atoms, 36 k-points): from 11 s (bands at 75 k-points) to 15 s (bands at 106 k-points) on 16 vCPUs (AMD EPYC), summing to 39 s.", "Our DFT code, HSE06 single point with band energies (12 atoms, 48 k-points, bands at 5 k-points): 2.6 min on 32 vCPUs (Intel Xeon).", "Our DFT code, r²SCAN single point with band energies (12 atoms, 60 k-points, bands at 4 k-points): 34 s on 4 vCPUs (Intel Xeon).", "Our DFT code, r²SCAN DFPT Γ-point phonons, permittivity and Born charges with their ground state (12 atoms, 80 k-points, 180-point k-mesh for the density and further k-points of its own for the field's response): 2.4 min on 16 vCPUs (AMD EPYC).", "Our DFT code, r²SCAN DFPT Γ-point phonons with their ground state (12 atoms, 280 k-points): 3.2 min on 16 vCPUs (AMD EPYC).", "pydefect, finite-size charge corrections, 8 runs: 2 to 4 s each on 4 vCPUs, summing to 22 s.", "Its runs, timed or not, include those on the perfect crystal, and any on an element, but not those behind its hull of competing phases."]}}